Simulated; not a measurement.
{"formula": "W2Ru3Ga", "space_group": "P4/mmm", "property": "electric field gradients and quadrupole couplings", "method": {"name": "r²SCAN", "program": "dft", "known_error": "In our tests on 74 crystals, 83 quadrupole couplings of various elements lay typically 10% from the measured ones, and within 25% four times in five, though small ones can be far off."}, "notes": ["The gradients are for atoms at rest. Vzz is the tensor's principal value of largest size. A coupling is the size of eQVzz/h, for the isotope's tabulated quadrupole moment Q (Stone, IAEA, INDC(NDS)-0833, 2021). A site's number counts its element's sites in the structure's order.", "Spin–orbit coupling is left out, which can move the gradients at and beside W. In our tests it moved some heavy elements' by next to nothing, and Bi's in Bi₂Se₃ by over half.", "We haven't compared a gradient at W with measurement, so the known error doesn't cover it."], "caution": "Some of these results are doubtful; see the notes after them.", "structure": {"cell": {"a": 2.89, "c": 10.28}, "sites": [["W", "2g", 0, 0, 0.1772], ["Ru", "1c", 0.5, 0.5, 0], ["Ru", "2h", 0.5, 0.5, 0.344], ["Ga", "1b", 0, 0, 0.5]], "relaxed_in": "r²SCAN", "starting_structure": "a calculated one from the Alexandria database"}, "values": {"sites": {"W": {"Vzz_1e21_V_per_m2": 10.3, "asymmetry": 0.0}, "Ru1": {"Vzz_1e21_V_per_m2": 5.04, "asymmetry": 0.0, "isotope": "101Ru", "quadrupole_coupling_size_MHz": 56.0, "highest_NQR_line_MHz": 16.8}, "Ru2": {"Vzz_1e21_V_per_m2": 3.81, "asymmetry": 0.0, "isotope": "101Ru", "quadrupole_coupling_size_MHz": 42.3, "highest_NQR_line_MHz": 12.7}, "Ga": {"Vzz_1e21_V_per_m2": -1.7, "asymmetry": 0.0, "Vzz_axis": "along c", "isotope": "69Ga", "quadrupole_coupling_size_MHz": 7.02, "highest_NQR_line_MHz": 3.51}}}, "ground_state": {"method": "r²SCAN", "program": "dft", "energy_above_hull_meV_per_atom": 74, "magnetic_order": "none"}, "notes_on_the_results": {"notes": ["By Löwdin's projections, Ga's p orbital along the axis of Vzz holds 0.85 electrons, and the two across it 0.75 each on average. These counts move charge from anions to cations, so they compare only between sites with like neighbours, and to about 0.03 electron. In our tests an imbalance of under 0.2 electron followed the gradient poorly.", "At W, Ru1 and Ru2, a coarser mesh of k-points may change the gradient by up to a quarter, or by 0.04 × 10²¹ V/m² where it is small."]}, "run_times": {"this_property": ["r²SCAN single point with electric field gradients (6 atoms, 4,500 k-points): 14 s on 16 vCPUs (AMD EPYC).", "r²SCAN single point with electric field gradients (6 atoms, 2,312 k-points): 20 s on 4 vCPUs (AMD EPYC).", "r²SCAN single point (6 atoms, 972 k-points): 15 s on 4 vCPUs (AMD EPYC).", "Together these used 6.1 vCPU-minutes."]}}